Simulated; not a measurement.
{"material": "amorphous Ti₀.₈Si₀.₂O₂ on monolayer MoS₂", "family": "amorphous insulators on monolayer channels", "design": {"channel": "MoS2", "host": "Ti", "guest": "Si", "share": 0.2, "nitrogen": 0}, "what": "one periodic stack of amorphous Ti₀.₈Si₀.₂O₂ and monolayer MoS₂, with two interfaces", "formula": "Mo12Ti32H8O84S24Si8", "method": "A stack is periodic, with one perfect trigonal prismatic sheet of 12 formula units between the two faces of a film of the insulator. The film was melted and quenched alone by the learned potential PET-MAD, with every mass set to 25 u, and four hydrogens on each face, which extra anions balance (two H₂O in an oxide). Restraints kept it within 21 Å, the anions apart, and each hydrogen on an anion near its face. That potential, with D3's dispersion, laid the sheet on the film and set the stack's height. Then r²SCAN+rVV10 relaxed its atoms for up to about eight steps at Γ, and r²SCAN at one other k-point lined up the sheet and the film's middle by the potentials at their atoms. The insulator's edges are medians over 6 cells of the glass alone, which PET-MAD quenched and r²SCAN relaxed. They are from PBE0 with 1/ε∞ of exact exchange, in one snapshot of PET-MAD's zero-point and 300 K vibrations. The sheet is cut from the 2H crystal, as r²SCAN+rVV10 relaxes that. Its edges are the free sheet's in HSE06, each moved as spin–orbit coupling moves r²SCAN's. The code is our DFT code, but for the crystal, the spin–orbit shifts and the glass's ε∞, which are VASP's.", "check_against_measurements": {"summary": "This method failed its check, against 20 barriers for holes by photoemission on MoS₂ and WS₂ of one or more layers. A change of insulator was 1.31 eV off (root mean square), where 0.5 was allowed and predicting no change gives 1.28. The values were 1.0 eV off, and the worst, one each of TiO₂ and ZnO, 2.5 eV. Three changes of channel on silica were 0.95 eV off, against 0.57. Six conduction edges by internal photoemission were from 0.4 eV too low to 1.4 eV too high. These figures are from before hydrogen was tethered to the anions in the melt. The channel's gap, which the barrier for electrons subtracts, is unchecked, as are the density, the permittivity and the bonds.", "properties": {}}, "caveats": ["The barriers rest on the dipoles of the film's faces, which the potential and the assumed amount of hydrogen set, and the standard errors leave that out. The potential feels no long-range field, and nothing keeps a film unpolarised. So a stack's barriers are for the film's middle, between faces whose own can differ by 2 eV. An insulator that is grown on a sheet may meet it quite differently, and its screening of the sheet's gap isn't included.", "A stack has a gap if r²SCAN gives it over 0.3 eV at its one k-point. The others are averaged in, and the mean is unsound if they are the majority.", "By our own rule, a cell is partly crystallised if its cations' strongest Bragg peak is over half a perfect crystal's. Glassy ones have 0.15 to 0.4 of it, and some lie between.", "The hybrid's gaps of these glasses can miss those of real films by about 2 eV either way. Silica's is 9.9 eV against a measured 8.9 (Afanas'ev and Stesmans, 2000).", "The quick quench leaves defects in some films, such as molecules of water, or silicon with under four anions."], "against_photoemission": "This very pair wasn't compared. In the check's TiO₂ on monolayer MoS₂, the barrier for holes is within 0.1 eV of one group's measured value. In the check's TiO₂ on multilayer MoS₂, the barrier for holes is 2.49 eV above one group's measured value. Those two groups' measurements conflict by about 2.5 eV, once the calculated change with thickness is allowed for. This design may miss by another amount.", "this_stack": {"electron_barrier_ev": 0.263, "hole_barrier_ev": 2.908, "r2scan_gap_at_one_k_point_ev": 1.361}, "mean_of_all_stacks": {"electron_barrier_ev": 0.691, "hole_barrier_ev": 2.478, "percent_with_a_gap": 100.0}, "partly_crystallised": false, "strongest_bragg_peak_of_the_cations": 0.237, "closest_pair_across_without_hydrogen": {"atoms": "S–O", "angstrom": 2.96}, "hydrogens_on_no_anion": 0, "oxygens_with_two_or_more_hydrogens": 0, "silicons_with_under_four_anions": 0, "quench_ps": 14.4, "structure_from_learned_potential": {"lattice_angstrom": [[11.0, 0.0, 0.0], [-5.5, 9.526, 0.0], [0.0, 0.0, 24.273]], "sites_fractional": [["Mo", 0.1796, 0.685, 0.0673], ["S", 0.8462, 0.3515, 0.0043], ["S", 0.8459, 0.3512, 0.1319], ["Mo", 0.3455, 0.0184, 0.0681], ["S", 0.0123, 0.6841, 0.0034], ["S", 0.0134, 0.6858, 0.1315], ["Mo", 0.1802, 0.1835, 0.0674], ["S", 0.8461, 0.8503, 0.0029], ["S", 0.8488, 0.8525, 0.1304], ["Mo", 0.3459, 0.516, 0.0675], ["S", 0.0134, 0.1848, 0.0034], ["S", 0.0126, 0.183, 0.1309], ["Mo", 0.5119, 0.851, 0.0679], ["S", 0.1797, 0.5172, 0.0036], ["S", 0.1805, 0.5189, 0.1313], ["Mo", 0.5123, 0.3501, 0.068], ["S", 0.1806, 0.0181, 0.0031], ["S", 0.1787, 0.0175, 0.1317], ["Mo", 0.6802, 0.6839, 0.0676], ["S", 0.3468, 0.3503, 0.0035], ["S", 0.3457, 0.3499, 0.1318], ["Mo", 0.8459, 0.0171, 0.0668], ["S", 0.5134, 0.684, 0.0041], ["S", 0.512, 0.6835, 0.1314], ["Mo", 0.6785, 0.1841, 0.0678], ["S", 0.3463, 0.8531, 0.0044], ["S", 0.3451, 0.8514, 0.1319], ["Mo", 0.8461, 0.518, 0.0679], ["S", 0.5122, 0.1845, 0.0038], ["S", 0.5125, 0.1843, 0.1323], ["Mo", 0.0142, 0.8519, 0.0669], ["S", 0.6791, 0.5168, 0.0038], ["S", 0.6792, 0.5175, 0.132], ["Mo", 0.013, 0.3511, 0.0678], ["S", 0.6774, 0.0166, 0.0036], ["S", 0.6803, 0.018, 0.1313], ["Ti", 0.8478, 0.4923, 0.4325], ["O", 0.6204, 0.9209, 0.8547], ["O", 0.9421, 0.6591, 0.4971], ["O", 0.0548, 0.5473, 0.4291], ["O", 0.8677, 0.6441, 0.4005], ["O", 0.3939, 0.6973, 0.6364], ["O", 0.1924, 0.1343, 0.3783], ["O", 0.6727, 0.988, 0.638], ["O", 0.69, 0.3714, 0.4783], ["O", 0.4498, 0.3619, 0.7805], ["O", 0.9814, 0.2745, 0.6018], ["O", 0.3186, 0.1534, 0.8659], ["O", 0.9925, 0.1733, 0.4492], ["O", 0.1904, 0.2525, 0.5566], ["O", 0.6091, 0.8542, 0.3377], ["Ti", 0.2862, 0.2642, 0.8159], ["O", 0.7086, 0.8128, 0.2377], ["O", 0.9249, 0.91, 0.4218], ["Si", 0.9606, 0.5698, 0.8484], ["O", 0.8834, 0.0346, 0.5456], ["Ti", 0.5624, 0.5237, 0.7421], ["O", 0.6169, 0.5546, 0.548], ["Ti", 0.2863, 0.2539, 0.6205], ["O", 0.2384, 0.4677, 0.4207], ["Si", 0.5276, 0.9301, 0.3113], ["Ti", 0.0056, 0.0775, 0.3836], ["Ti", 0.5516, 0.6707, 0.5205], ["O", 0.141, 0.2151, 0.6696], ["O", 0.8443, 0.6308, 0.6148], ["Ti", 0.3477, 0.2427, 0.3144], ["Ti", 0.0263, 0.2183, 0.5341], ["Ti", 0.2627, 0.5348, 0.7734], ["O", 0.5803, 0.1443, 0.6926], ["O", 0.2615, 0.3378, 0.2882], ["O", 0.8965, 0.1187, 0.7109], ["Ti", 0.7403, 0.816, 0.3117], ["O", 0.1323, 0.4639, 0.714], ["O", 0.6188, 0.1017, 0.3212], ["Si", 0.8745, 0.7295, 0.7789], ["Si", 0.6645, 0.0869, 0.8479], ["O", 0.4312, 0.4257, 0.6271], ["Ti", 0.7082, 0.9752, 0.5636], ["O", 0.5072, 0.9025, 0.2454], ["O", 0.4042, 0.0659, 0.4875], ["O", 0.8247, 0.461, 0.8832], ["O", 0.6584, 0.1119, 0.5375], ["Ti", 0.9717, 0.611, 0.5659], ["O", 0.1504, 0.1436, 0.7726], ["O", 0.9277, 0.6767, 0.7244], ["Si", 0.2617, 0.7347, 0.8655], ["O", 0.6049, 0.3211, 0.6055], ["O", 0.5283, 0.3563, 0.2869], ["O", 0.6941, 0.6312, 0.321], ["O", 0.0571, 0.3868, 0.5], ["O", 0.5369, 0.11, 0.8675], ["O", 0.1349, 0.8173, 0.3881], ["Ti", 0.3301, 0.02, 0.7095], ["O", 0.6963, 0.4054, 0.3696], ["Ti", 0.0125, 0.2876, 0.6725], ["O", 0.5864, 0.8603, 0.5031], ["Ti", 0.2284, 0.7237, 0.378], ["Ti", 0.6984, 0.0675, 0.7146], ["Ti", 0.1418, 0.4029, 0.3015], ["O", 0.2792, 0.6965, 0.8018], ["Ti", 0.6919, 0.2925, 0.5422], ["O", 0.9046, 0.9786, 0.3222], ["O", 0.3737, 0.8625, 0.3394], ["O", 0.8346, 0.3081, 0.409], ["O", 0.9776, 0.5047, 0.7906], ["O", 0.6463, 0.7848, 0.587], ["Ti", 0.6329, 0.5309, 0.6187], ["O", 0.6327, 0.6526, 0.6755], ["O", 0.3609, 0.2963, 0.4675], ["Si", 0.6079, 0.4671, 0.3369], ["O", 0.2369, 0.4033, 0.8244], ["O", 0.6056, 0.8836, 0.729], ["O", 0.462, 0.4324, 0.3705], ["Ti", 0.5764, 0.7868, 0.6604], ["Ti", 0.0173, 0.0313, 0.7205], ["O", 0.8678, 0.4219, 0.5609], ["Ti", 0.3134, 0.1304, 0.4385], ["O", 0.1017, 0.8271, 0.5881], ["O", 0.3229, 0.761, 0.4496], ["Si", 0.5635, 0.2724, 0.6705], ["O", 0.9152, 0.891, 0.7704], ["O", 0.368, 0.0302, 0.7814], ["O", 0.2822, 0.8907, 0.8725], ["O", 0.0813, 0.6396, 0.6517], ["O", 0.1551, 0.628, 0.5515], ["Ti", 0.2063, 0.5713, 0.4889], ["O", 0.393, 0.2025, 0.6804], ["O", 0.0335, 0.3721, 0.2419], ["Ti", 0.2701, 0.7515, 0.6173], ["Ti", 0.4756, 0.9377, 0.4821], ["O", 0.8761, 0.3524, 0.6884], ["O", 0.9459, 0.7064, 0.8332], ["O", 0.4289, 0.5816, 0.7448], ["Si", 0.3747, 0.0482, 0.8481], ["O", 0.3056, 0.1109, 0.5864], ["O", 0.3602, 0.5604, 0.5159], ["O", 0.6388, 0.4292, 0.6967], ["O", 0.3711, 0.7142, 0.9036], ["O", 0.3337, 0.8847, 0.6713], ["O", 0.1506, 0.9712, 0.4804], ["O", 0.9187, 0.9023, 0.6586], ["O", 0.2864, 0.0901, 0.2721], ["O", 0.5663, 0.6264, 0.4502], ["O", 0.182, 0.5755, 0.3279], ["O", 0.4417, 0.1712, 0.3809], ["O", 0.7053, 0.6327, 0.7863], ["Ti", 0.3994, 0.4648, 0.4363], ["O", 0.1411, 0.9511, 0.7001], ["Ti", 0.9861, 0.5215, 0.7146], ["O", 0.7123, 0.132, 0.7853], ["Ti", 0.6296, 0.1981, 0.382], ["O", 0.0282, 0.2653, 0.3525], ["Ti", 0.0159, 0.3434, 0.4203], ["Ti", 0.0006, 0.8038, 0.4379], ["O", 0.792, 0.1882, 0.8901], ["O", 0.583, 0.0479, 0.4271], ["O", 0.1029, 0.6228, 0.8848], ["O", 0.363, 0.8813, 0.557], ["Ti", 0.2504, 0.9678, 0.5437], ["Ti", 0.9894, 0.7923, 0.6549], ["H", 0.0052, 0.2914, 0.2185], ["H", 0.662, 0.7215, 0.2206], ["H", 0.2887, 0.0061, 0.2817], ["H", 0.5725, 0.8775, 0.2295], ["H", 0.8823, 0.198, 0.8826], ["H", 0.4686, 0.78, 0.8943], ["H", 0.8092, 0.3668, 0.8886], ["H", 0.6183, 0.8778, 0.8196]]}, "structure_after_r2scan": {"lattice_angstrom": [[11.0, 0.0, 0.0], [-5.5, 9.526, 0.0], [0.0, 0.0, 24.273]], "sites_fractional": [["Mo", 0.186, 0.6921, 0.0664], ["S", 0.8526, 0.3591, 0.0033], ["S", 0.8525, 0.3591, 0.1314], ["Mo", 0.353, 0.0264, 0.067], ["S", 0.0187, 0.6916, 0.0022], ["S", 0.0202, 0.6931, 0.1309], ["Mo", 0.1866, 0.1921, 0.0664], ["S", 0.8526, 0.8584, 0.0018], ["S", 0.8557, 0.8598, 0.1302], ["Mo", 0.3523, 0.5247, 0.0666], ["S", 0.0191, 0.1924, 0.0022], ["S", 0.0192, 0.1911, 0.1305], ["Mo", 0.5188, 0.8584, 0.0674], ["S", 0.1858, 0.5246, 0.0023], ["S", 0.1868, 0.5264, 0.1309], ["Mo", 0.5197, 0.3591, 0.0671], ["S", 0.1873, 0.026, 0.0019], ["S", 0.186, 0.0257, 0.1309], ["Mo", 0.6871, 0.6923, 0.067], ["S", 0.3535, 0.3588, 0.0021], ["S", 0.3522, 0.3582, 0.1311], ["Mo", 0.8522, 0.0247, 0.0664], ["S", 0.5205, 0.6923, 0.0031], ["S", 0.5185, 0.6905, 0.1311], ["Mo", 0.6858, 0.192, 0.0672], ["S", 0.3534, 0.8604, 0.0031], ["S", 0.351, 0.8585, 0.131], ["Mo", 0.8527, 0.5258, 0.0671], ["S", 0.5202, 0.193, 0.0026], ["S", 0.5194, 0.1924, 0.1317], ["Mo", 0.0205, 0.8594, 0.066], ["S", 0.6863, 0.5256, 0.0026], ["S", 0.6863, 0.5257, 0.1316], ["Mo", 0.0195, 0.3593, 0.067], ["S", 0.684, 0.0241, 0.0029], ["S", 0.6867, 0.0252, 0.1313], ["Ti", 0.8433, 0.4874, 0.4324], ["O", 0.6228, 0.9218, 0.8558], ["O", 0.9385, 0.6561, 0.4979], ["O", 0.0533, 0.5444, 0.4307], ["O", 0.8683, 0.6421, 0.4002], ["O", 0.3891, 0.6929, 0.6377], ["O", 0.191, 0.1334, 0.3797], ["O", 0.6693, 0.9846, 0.6389], ["O", 0.6886, 0.3698, 0.4792], ["O", 0.4498, 0.3604, 0.7807], ["O", 0.9746, 0.2673, 0.6018], ["O", 0.3155, 0.1504, 0.8653], ["O", 0.9898, 0.1711, 0.449], ["O", 0.1849, 0.2465, 0.5563], ["O", 0.6125, 0.8526, 0.3388], ["Ti", 0.2867, 0.265, 0.8166], ["O", 0.7127, 0.8196, 0.2375], ["O", 0.9246, 0.9075, 0.4225], ["Si", 0.9585, 0.568, 0.8485], ["O", 0.8777, 0.0282, 0.5448], ["Ti", 0.5614, 0.5239, 0.7429], ["O", 0.6208, 0.557, 0.5475], ["Ti", 0.2847, 0.2533, 0.6202], ["O", 0.2362, 0.4643, 0.422], ["Si", 0.5257, 0.9234, 0.3129], ["Ti", 0.0026, 0.0737, 0.3833], ["Ti", 0.55, 0.6677, 0.5199], ["O", 0.1398, 0.215, 0.6694], ["O", 0.8439, 0.6293, 0.6153], ["Ti", 0.3453, 0.2383, 0.3153], ["Ti", 0.0205, 0.213, 0.5342], ["Ti", 0.2628, 0.5335, 0.7726], ["O", 0.5796, 0.1446, 0.6922], ["O", 0.2609, 0.3359, 0.2898], ["O", 0.8956, 0.1178, 0.7117], ["Ti", 0.7413, 0.8137, 0.3102], ["O", 0.1301, 0.4612, 0.7138], ["O", 0.6155, 0.0955, 0.3222], ["Si", 0.8747, 0.7303, 0.7795], ["Si", 0.6639, 0.0866, 0.8483], ["O", 0.4304, 0.4259, 0.6256], ["Ti", 0.7038, 0.9715, 0.5643], ["O", 0.4947, 0.8917, 0.2478], ["O", 0.4009, 0.0608, 0.4876], ["O", 0.8214, 0.46, 0.8825], ["O", 0.6592, 0.1118, 0.5392], ["Ti", 0.9705, 0.6094, 0.5661], ["O", 0.1531, 0.1468, 0.7717], ["O", 0.9271, 0.6783, 0.7245], ["Si", 0.2601, 0.7316, 0.864], ["O", 0.6052, 0.3234, 0.6061], ["O", 0.526, 0.3495, 0.2881], ["O", 0.6911, 0.627, 0.3208], ["O", 0.0539, 0.383, 0.5005], ["O", 0.5346, 0.1081, 0.8667], ["O", 0.1354, 0.8156, 0.3897], ["Ti", 0.3294, 0.0217, 0.7089], ["O", 0.6934, 0.4024, 0.3709], ["Ti", 0.0094, 0.2855, 0.6725], ["O", 0.5827, 0.8571, 0.5034], ["Ti", 0.2231, 0.716, 0.3791], ["Ti", 0.6967, 0.0656, 0.7149], ["Ti", 0.1382, 0.3976, 0.3001], ["O", 0.2753, 0.6944, 0.7995], ["Ti", 0.6908, 0.2911, 0.5433], ["O", 0.9068, 0.976, 0.3219], ["O", 0.3734, 0.8532, 0.3426], ["O", 0.8329, 0.3065, 0.4093], ["O", 0.972, 0.5018, 0.79], ["O", 0.6388, 0.7808, 0.5879], ["Ti", 0.633, 0.5312, 0.6187], ["O", 0.6333, 0.6516, 0.6754], ["O", 0.36, 0.2934, 0.4689], ["Si", 0.6057, 0.4637, 0.3371], ["O", 0.2368, 0.4043, 0.8238], ["O", 0.604, 0.8813, 0.7299], ["O", 0.4593, 0.4261, 0.3711], ["Ti", 0.572, 0.7832, 0.6619], ["Ti", 0.0175, 0.0317, 0.7209], ["O", 0.8664, 0.4189, 0.5619], ["Ti", 0.3098, 0.1271, 0.439], ["O", 0.0999, 0.8247, 0.5883], ["O", 0.3189, 0.7544, 0.4509], ["Si", 0.5635, 0.2735, 0.671], ["O", 0.9175, 0.8927, 0.7713], ["O", 0.3662, 0.03, 0.7806], ["O", 0.2796, 0.8872, 0.8707], ["O", 0.082, 0.6402, 0.6526], ["O", 0.1531, 0.6253, 0.5522], ["Ti", 0.2037, 0.5653, 0.4902], ["O", 0.393, 0.2051, 0.6805], ["O", 0.0289, 0.3614, 0.2411], ["Ti", 0.2679, 0.75, 0.6182], ["Ti", 0.4695, 0.9303, 0.4818], ["O", 0.8743, 0.3516, 0.6879], ["O", 0.9463, 0.7061, 0.8332], ["O", 0.4297, 0.5839, 0.7427], ["Si", 0.3725, 0.0457, 0.8477], ["O", 0.3062, 0.1097, 0.5874], ["O", 0.3594, 0.5556, 0.5169], ["O", 0.6381, 0.4301, 0.6974], ["O", 0.3699, 0.7093, 0.9007], ["O", 0.335, 0.8871, 0.6706], ["O", 0.149, 0.969, 0.4815], ["O", 0.9163, 0.9017, 0.659], ["O", 0.2803, 0.0835, 0.2749], ["O", 0.5645, 0.6227, 0.4495], ["O", 0.1734, 0.5664, 0.3296], ["O", 0.4394, 0.1669, 0.3822], ["O", 0.7051, 0.6353, 0.7865], ["Ti", 0.3973, 0.4603, 0.4368], ["O", 0.1402, 0.952, 0.6995], ["Ti", 0.9851, 0.5203, 0.7149], ["O", 0.7083, 0.1297, 0.7851], ["Ti", 0.6261, 0.1934, 0.3824], ["O", 0.0266, 0.2625, 0.3526], ["Ti", 0.015, 0.3414, 0.4196], ["Ti", 0.9982, 0.7995, 0.4384], ["O", 0.791, 0.1904, 0.8897], ["O", 0.5822, 0.0461, 0.4285], ["O", 0.102, 0.6184, 0.8833], ["O", 0.3611, 0.8782, 0.557], ["Ti", 0.2493, 0.9661, 0.5442], ["Ti", 0.9879, 0.7924, 0.6554], ["H", 0.01, 0.289, 0.2141], ["H", 0.6499, 0.7354, 0.2172], ["H", 0.2845, 0.9981, 0.276], ["H", 0.5723, 0.9021, 0.2256], ["H", 0.8711, 0.178, 0.8934], ["H", 0.4679, 0.7787, 0.8942], ["H", 0.8102, 0.3686, 0.8909], ["H", 0.6233, 0.8772, 0.8214]]}, "definitions": "The barrier for holes is the channel's valence edge less the insulator's, and that for electrons is the insulator's conduction edge less the channel's. By our own rule, the glass's valence edge passes over one filled level for every 20 anions, which in oxides usually puts it 0.2 to 0.7 eV under the highest, and with nitrogen can put it further. Its conduction edge passes over up to as many empty levels that are spread over fewer than ten atoms.", "run_times": ["r²SCAN and HSE06 on the channel in our DFT code, 2 runs (3 to 12 atoms): 8 to 30 s each on 16 vCPUs (AMD EPYC, Intel Xeon).", "melt, quench and vibrations of the glass with PET-MAD, 6 runs (105 atoms): 2,420 to 3,205 s each on 4 vCPUs (AMD EPYC).", "r²SCAN relaxation of the glass in our DFT code, 6 runs (105 atoms): 201 to 1,240 s each on 16 vCPUs (AMD EPYC, Intel Xeon).", "levels of the glass in our DFT code, once with HSE06 and twice with dielectric-dependent PBE0, 6 runs (105 atoms): 332 to 901 s each on 16 vCPUs (AMD EPYC, Intel Xeon).", "melt and quench of the film with PET-MAD, 16 runs (132 atoms): 990 to 1,675 s each on 4 vCPUs (AMD EPYC, Intel Xeon).", "relaxation of the sheet on the film with PET-MAD and D3, 16 runs (168 atoms): 290 to 605 s each on 4 vCPUs (AMD EPYC, Intel Xeon).", "r²SCAN+rVV10 relaxation of the stack in our DFT code, 16 runs (168 atoms): 79 to 251 s each on 16 vCPUs (AMD EPYC, Intel Xeon)."]}